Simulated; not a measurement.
{"material": "amorphous Zr₅₈La₂₅Hf₁₇ oxide", "family": "amorphous high-κ oxides", "design": {"base": "Zr", "second": "Hf", "second_percent": 17, "third": "La", "third_percent": 25, "fourth": null, "fourth_percent": 0, "nitrogen": 0}, "nominal_atomic_percent": {"Hf": 5.91, "La": 8.7, "O": 65.22, "Zr": 20.17}, "method": "One cell of this glass, which learned potentials quenched from the melt and DFT then relaxed. One cell's values scatter about the glass's. Springs kept the hot anions from pairing. So fast a quench leaves more disorder than a real glass has, and the composition may really crystallise or unmix. VASP then calculated the cells in r²SCAN+rVV10 at one k-point, without spin. A cell counts as relaxed if no force is over 0.15 eV/Å. A learned potential proposes how the ions follow a strain or a field, and directions in which it slides are pinned. That can leave one cell's modulus a fifth too high. The moduli are Voigt's averages, an upper bound. Neighbours are counted within 1.32 times the cation's usual distance to its three nearest anions, and their means are over the cations. The mean bond length averages each kind of bond's median. The formation energy is from the elements' crystals and molecules, whose runs had their own cutoff and k-meshes, with no correction. The electrons' responses are plain r²SCAN's. The spectrum is of independent electrons on a finer mesh, with the empty bands raised by HSE06's shift. Tauc's line is fitted where α is 30,000 to 200,000 per cm, and no gap is given where it ends well below the cells' lowest transitions. The index is at 633 nm, from ε∞ in a finite field, with that spectrum's dispersion.", "check_against_measurements": {"summary": "Against measurements on dense films and bulk glasses of oxides and oxynitrides, this method's mean error, and its root-mean-square error in a change, were: density 1% low and 5% (45 cases); Young's modulus 18% low and 21% (29 cases); index 1% high and 3% (34 cases); dielectric constant κ 3% low and 37% (76 cases); Tauc gap 13% low and 23% (31 cases, and 1 with no value). Over amorphous materials of all sorts, they were 1% high and 2% for 50 bond lengths, and 1% high and 13% for 53 coordination numbers. No formation energy or thermal conductivity was compared.", "properties": {"density": {"bar": "met", "least_change_taken_as_resolved": "12%"}, "Young's modulus": {"bar": "missed, with an error in a change of 21% (23% among films), against a bar of 11% and 64% for predicting no change", "least_change_taken_as_resolved": "26%"}, "refractive index": {"bar": "missed, with an error in a change of 4.1% among films, against a bar of 3.5% and 19% for predicting no change", "least_change_taken_as_resolved": "7%"}, "dielectric constant κ": {"bar": "missed, with an error in a change of 37% (45% among films), against a bar of 15% and 90% for predicting no change", "least_change_taken_as_resolved": "57%"}, "Tauc gap": {"bar": "missed, with an error in a change of 23%, against a bar of 9% and 39% for predicting no change", "least_change_taken_as_resolved": "26%"}, "mean bond length": {"bar": "missed, with an error in a change of 2.7% among films, against a bar of 2% and 22% for predicting no change", "least_change_taken_as_resolved": "4%"}, "mean coordination number": {"bar": "missed, with an error in a change of 13% (15% among films), against a bar of 10% and 69% for predicting no change", "least_change_taken_as_resolved": "17%"}}}, "known_limit": "In the comparison with measurements, five of nine films with much La or Zr had a calculated κ of 1.6 to 1.8 times the measured one, though two of LaLuO₃ had a third too little. So a rise in κ that comes from adding either may not be real.", "atoms_in_the_cell": {"Hf": 5, "La": 10, "O": 65, "Zr": 20}, "density_g_per_cm3": 5.997, "youngs_modulus_gpa": 101.477, "mean_coordination": 6.286, "mean_bond_length_angstrom": 2.216, "formation_energy_ev_per_atom": -3.695, "bulk_modulus_gpa": 105.82, "shear_modulus_gpa": 37.86, "failures": [], "structure_from_the_learned_potential": {"cubic_cell_side_angstrom": 11.265, "positions_angstrom": {"Hf": [[2.538, 4.935, 2.994], [2.068, 7.52, 0.646], [9.197, 4.356, 6.068], [6.981, 11.144, 2.063], [5.053, 5.925, 1.637]], "La": [[1.323, 0.01, 11.17], [2.221, 8.692, 7.896], [3.346, 5.217, 9.528], [7.015, 7.538, 4.313], [4.966, 2.16, 3.916], [3.148, 10.071, 3.342], [6.174, 2.91, 0.287], [9.221, 7.616, 7.045], [7.543, 10.673, 9.801], [10.543, 8.082, 10.194]], "O": [[9.329, 8.098, 4.75], [6.635, 7.164, 2.032], [1.74, 5.831, 4.722], [7.795, 3.811, 7.639], [8.532, 8.741, 11.191], [5.17, 0.133, 2.729], [2.677, 3.097, 3.836], [5.299, 5.636, 8.244], [6.152, 10.222, 0.462], [11.041, 3.364, 6.682], [1.195, 6.483, 2.254], [1.172, 3.925, 1.8], [9.259, 5.932, 11.082], [7.082, 1.948, 2.65], [6.402, 5.125, 0.318], [3.518, 8.839, 1.293], [1.964, 1.869, 9.691], [3.007, 7.928, 10.049], [6.591, 0.094, 6.107], [0.096, 9.054, 3.402], [8.029, 3.113, 10.303], [11.155, 1.43, 1.219], [2.366, 8.74, 5.345], [5.694, 7.542, 10.604], [3.821, 6.581, 3.212], [9.257, 9.417, 8.63], [0.699, 6.271, 10.937], [8.111, 0.796, 0.484], [2.69, 6.292, 7.092], [2.303, 0.599, 2.058], [9.94, 6.29, 2.464], [10.663, 1.022, 9.794], [10.552, 3.686, 10.153], [1.203, 0.866, 4.639], [7.795, 6.701, 9.11], [3.987, 0.212, 5.098], [0.728, 8.983, 0.452], [3.46, 10.86, 7.555], [9.483, 3.555, 1.497], [8.257, 4.378, 4.23], [9.963, 5.321, 7.908], [5.614, 9.571, 8.99], [5.848, 2.936, 5.981], [5.299, 5.974, 5.265], [4.412, 8.125, 7.131], [8.71, 0.817, 8.123], [3.349, 5.811, 0.62], [10.852, 2.96, 3.998], [3.293, 2.335, 7.31], [4.393, 3.126, 10.104], [9.644, 0.742, 3.701], [7.776, 5.941, 6.216], [5.013, 8.843, 4.666], [6.936, 8.555, 6.812], [8.759, 2.303, 5.666], [0.281, 7.363, 7.681], [1.444, 4.462, 8.504], [10.521, 5.88, 5.463], [4.687, 4.13, 2.368], [0.605, 9.949, 9.107], [7.902, 9.811, 3.203], [0.609, 1.042, 7.28], [6.002, 1.249, 8.763], [3.651, 11.118, 10.401], [10.218, 10.665, 6.016]], "Zr": [[7.527, 7.081, 0.17], [0.486, 2.726, 8.729], [9.768, 10.014, 4.086], [1.133, 2.036, 2.809], [4.556, 9.343, 10.86], [8.758, 4.772, 9.392], [7.196, 1.683, 7.111], [5.995, 7.627, 8.411], [9.657, 2.081, 0.002], [5.188, 9.971, 6.345], [10.893, 5.198, 1.067], [10.688, 1.532, 5.504], [3.956, 1.437, 9.085], [11.121, 7.058, 3.817], [2.539, 0.881, 6.303], [0.816, 5.557, 6.866], [8.866, 2.792, 3.291], [6.12, 4.817, 6.619], [3.534, 7.121, 5.318], [10.434, 10.955, 8.11]]}}, "structure_relaxed_by_dft": {"cubic_cell_side_angstrom": 11.253, "positions_angstrom": {"Hf": [[2.544, 4.911, 2.997], [2.065, 7.504, 0.65], [9.19, 4.364, 6.045], [6.98, 11.12, 2.053], [5.046, 5.911, 1.647]], "La": [[1.319, 11.246, 11.169], [2.226, 8.691, 7.893], [3.347, 5.206, 9.522], [7.01, 7.56, 4.301], [4.959, 2.149, 3.895], [3.147, 10.047, 3.345], [6.176, 2.898, 0.278], [9.214, 7.622, 7.026], [7.526, 10.668, 9.774], [10.545, 8.063, 10.178]], "O": [[9.347, 8.087, 4.732], [6.628, 7.153, 2.028], [1.749, 5.816, 4.729], [7.796, 3.807, 7.614], [8.526, 8.736, 11.182], [5.17, 0.114, 2.724], [2.666, 3.08, 3.862], [5.296, 5.624, 8.235], [6.142, 10.206, 0.456], [11.0, 3.34, 6.693], [1.209, 6.463, 2.254], [1.173, 3.912, 1.807], [9.258, 5.932, 11.068], [7.062, 1.937, 2.634], [6.386, 5.126, 0.31], [3.514, 8.827, 1.293], [1.961, 1.871, 9.707], [3.003, 7.91, 10.039], [6.589, 0.1, 6.109], [0.13, 9.047, 3.395], [8.025, 3.103, 10.266], [11.136, 1.426, 1.221], [2.365, 8.729, 5.353], [5.703, 7.556, 10.562], [3.809, 6.581, 3.209], [9.237, 9.41, 8.623], [0.711, 6.255, 10.923], [8.089, 0.799, 0.47], [2.686, 6.29, 7.103], [2.306, 0.601, 2.065], [9.942, 6.276, 2.463], [10.647, 1.012, 9.781], [10.543, 3.686, 10.15], [1.177, 0.857, 4.638], [7.796, 6.694, 9.101], [3.985, 0.216, 5.092], [0.724, 8.963, 0.462], [3.446, 10.869, 7.54], [9.463, 3.55, 1.496], [8.24, 4.386, 4.221], [9.957, 5.334, 7.889], [5.585, 9.576, 8.944], [5.829, 2.925, 5.97], [5.297, 5.967, 5.248], [4.414, 8.097, 7.12], [8.712, 0.824, 8.1], [3.347, 5.801, 0.622], [10.827, 2.963, 4.005], [3.269, 2.356, 7.329], [4.376, 3.11, 10.121], [9.637, 0.747, 3.689], [7.765, 5.949, 6.21], [5.008, 8.839, 4.672], [6.929, 8.563, 6.797], [8.726, 2.305, 5.629], [0.278, 7.38, 7.664], [1.43, 4.458, 8.503], [10.516, 5.862, 5.446], [4.655, 4.116, 2.378], [0.611, 9.933, 9.106], [7.905, 9.795, 3.202], [0.618, 1.033, 7.274], [5.999, 1.258, 8.77], [3.63, 11.09, 10.376], [10.205, 10.654, 6.009]], "Zr": [[7.527, 7.073, 0.17], [0.492, 2.715, 8.722], [9.779, 10.008, 4.075], [1.117, 2.024, 2.811], [4.546, 9.332, 10.842], [8.753, 4.773, 9.373], [7.19, 1.699, 7.109], [5.997, 7.615, 8.392], [9.646, 2.081, 11.246], [5.183, 9.974, 6.362], [10.879, 5.178, 1.065], [10.658, 1.53, 5.513], [3.942, 1.428, 9.072], [11.13, 7.053, 3.814], [2.534, 0.908, 6.277], [0.807, 5.563, 6.877], [8.843, 2.784, 3.294], [6.114, 4.809, 6.602], [3.532, 7.102, 5.318], [10.425, 10.938, 8.102]]}}, "run_times": ["melt and quench on the learned potential PET-MAD-S 1.6 (with VASP's single points, to correct its pressure), 6 runs (98 to 103 atoms): 5,036 to 7,458 s each on 4 vCPUs (AMD EPYC, Intel Xeon).", "r²SCAN+rVV10 relaxation in VASP, 6 runs (98 to 103 atoms): 370 to 1,302 s each on 16 vCPUs (AMD EPYC, Intel Xeon).", "r²SCAN response to a field in VASP, 4 runs (98 to 103 atoms): 2,287 to 4,194 s each on 16 vCPUs (AMD EPYC, Intel Xeon).", "r²SCAN+rVV10 force constants in VASP, 4 runs (98 to 103 atoms): 674 to 1,115 s each on 16 vCPUs (AMD EPYC, Intel Xeon).", "r²SCAN+rVV10 elastic constants in VASP, 6 runs (98 to 103 atoms): 945 to 2,199 s each on 16 vCPUs (AMD EPYC, Intel Xeon).", "HSE06 levels in VASP, 4 runs (98 to 103 atoms): 312 to 545 s each on 16 vCPUs (AMD EPYC).", "r²SCAN optical spectrum in VASP, 4 runs (98 to 103 atoms): 688 to 1,455 s each on 16 vCPUs (AMD EPYC, Intel Xeon)."]}